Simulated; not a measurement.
{"material": "amorphous SiO₂/largely crystalline HfO₂ with an oxide layer of 75% Nb and 25% Lu", "family": "dipole layers between amorphous silica and largely crystalline hafnia", "design": {"dopant": "Lu", "codopant": "Nb", "share": 75}, "added_cations_1e14_per_cm2": {"Lu": 1.81, "Nb": 5.44}, "method": "Learned potentials made this structure. NEP89 quenched the two films, and PET-MAD relaxed them, and then, with every mass set to 25 u, melted the middle of the stack at 5000 K, held it at 3200 K for 4.5 ps, cooled it to 1400 K in 9 ps and then to 100 K, and relaxed it. r²SCAN at 500 eV (PAW, Γ point, dipole correction) then relaxed it for up to 12 steps, towards 0.12 eV/Å. Atoms tagged 0 stayed where the potentials put them, and those tagged 2 moved as one body. The undoped stacks' and crystalline oxides' values were calculated beforehand in the DFT code, with the same PAW files. A threshold shift is the vacuum step of a blank, which is the same stack with a layer of HfO₂, less this stack's.", "check_against_measurements": "This method missed its check: for six elements, differences between mean shifts were 0.32 V off, where 0.25 was allowed and predicting no change gives 0.44. That supports a large change's direction, and not its size. The other quantities are unchecked. No measured shift was compared for Lu. No measured shift was compared for Nb.", "limits": "There is no silicon channel, gate metal or fixed charge, and the layer was put at the interface by hand. The potentials have no explicit long-range electrostatics. PET-MAD's energies favour large dipoles more than r²SCAN's do, so it probably exaggerates differences between layers. The slab's free faces can set its gap. The melt's height is fixed by an assumed volume for each oxide, which the added thickness mostly repeats.", "note": "This is one small glass. Its step scatters from glass to glass by 0.6 to 1.2 V, depending on the layer, so only the mean of many is a prediction. A state's shares are as the DFT code divides it among the atoms, and another division would give other shares.", "zero_of_the_shifts": "The blank only adds HfO₂ to HfO₂, which should shift nothing, yet its vacuum step lies 0.26 ± 0.05 V from that of the stack with no layer, for an unknown cause. So the zero of these shifts is unsure by about that much, and those from the blank were mostly more negative than the measured ones. This layer's mean shift is negative from the blank and positive from the stack with no layer, so the calculation doesn't show which way it moves a threshold.", "threshold_shift_of_all_cells_V": {"mean": -0.07, "standard_error": 0.066, "cells": 128, "mean_from_the_stack_with_no_layer": 0.194}, "r2SCAN": {"vacuum_step_hafnia_less_silica_eV": -0.938, "slab_gap_eV": 3.227, "highest_filled_state_shares": {"Si": 0.0, "O": 0.95, "Hf": 0.04, "Nb": 0.0, "Lu": 0.0}, "lowest_empty_state_shares": {"Si": 0.0, "O": 0.3, "Hf": 0.03, "Nb": 0.67, "Lu": 0.01}, "threshold_shift_V": -0.59, "largest_force_left_eV_per_angstrom": 0.326, "dopants": {"Lu": {"effective_coordination_number": 4.61, "oxygen_bond_angstrom": 2.152, "share_of_its_oxygens_on_Si": 0.55, "share_of_its_oxygens_on_Hf": 0.18}, "Nb": {"effective_coordination_number": 4.41, "oxygen_bond_angstrom": 1.921, "share_of_its_oxygens_on_Si": 0.04, "share_of_its_oxygens_on_Hf": 0.72}}, "Si_O_Si_bridges": 45, "oxygens_on_one_Si": 6, "O_O_bonds": 0}, "structure_from_the_learned_potentials": {"cell_angstrom": [10.5, 10.5, 30.0], "elements": "Si O O O O O O O O O Si O Si O O Si Si Si O O O O Si O O O O O Si O O Si O O O Si Si O O O O O O O O Si O Si O O Si Si Si O Si Si Si Si O O Si O O Si O O O Si O O Si O O O Hf Hf Hf O O Hf Hf O O O O Hf O O O Hf O O Hf O O O Hf O O Hf Hf Hf O Hf O O O O Hf O Hf O O O Hf Hf O O O O Hf O Hf O Hf O O O O Hf O O O O O O O Hf O O O O Hf Hf O O O Nb O O Lu Lu Nb O O Nb O Nb O O Nb O Nb O O O O O O O", "tags": "10111111100010110000100100100100111111000100100010111111100011001100011121121111111122221112121212122121122122222111212221212212122211211121122211111111111111111111111111", "positions_angstrom": [[6.875, 4.338, 11.792], [1.604, 3.578, 8.792], [8.888, 1.586, 9.929], [0.888, 2.323, 10.911], [7.635, 5.714, 12.203], [8.122, 9.611, 9.886], [7.182, 0.586, 11.805], [6.138, 4.593, 10.32], [5.579, 9.306, 10.638], [5.848, 6.997, 9.155], [1.526, 3.075, 7.259], [8.261, 9.441, 5.528], [8.402, 1.637, 11.496], [1.726, 1.472, 7.194], [9.881, 7.13, 11.886], [0.537, 6.554, 10.931], [8.939, 3.014, 6.174], [4.393, 4.19, 7.201], [9.164, 0.213, 7.651], [5.529, 4.785, 6.143], [3.879, 0.67, 11.027], [5.599, 0.946, 6.357], [9.341, 0.075, 6.034], [3.17, 0.329, 15.805], [7.541, 5.536, 7.713], [2.897, 3.779, 6.596], [3.564, 1.993, 13.481], [0.413, 10.182, 5.772], [8.28, 0.438, 8.972], [1.942, 8.684, 14.944], [4.138, 5.215, 8.434], [7.196, 8.347, 6.16], [0.318, 5.011, 10.507], [7.546, 8.349, 12.043], [0.605, 10.19, 10.384], [0.604, 0.861, 11.527], [1.447, 9.059, 9.573], [5.848, 3.951, 12.921], [1.435, 9.415, 8.012], [3.192, 10.084, 6.124], [8.231, 4.339, 5.471], [9.682, 1.03, 12.305], [5.116, 2.912, 7.897], [6.744, 0.899, 8.687], [8.344, 6.795, 9.933], [7.1, 5.345, 6.153], [7.702, 2.66, 7.198], [7.386, 6.855, 8.656], [2.972, 8.95, 10.105], [7.171, 6.848, 5.473], [1.343, 3.74, 10.353], [5.065, 5.684, 9.716], [3.35, 0.653, 12.604], [8.005, 3.161, 11.747], [4.257, 9.934, 9.981], [8.302, 7.005, 11.553], [7.072, 9.601, 11.137], [1.708, 10.411, 6.755], [7.702, 8.119, 7.69], [9.097, 1.572, 5.383], [3.116, 5.512, 11.948], [3.338, 5.326, 13.52], [4.488, 10.1, 8.353], [6.295, 1.896, 7.495], [0.81, 7.57, 9.716], [1.724, 0.435, 12.588], [5.653, 8.899, 6.178], [4.717, 10.113, 6.744], [10.487, 3.394, 6.685], [2.671, 4.158, 11.183], [3.398, 9.419, 14.966], [4.216, 6.194, 10.996], [4.7, 5.991, 24.617], [8.55, 5.002, 19.079], [5.339, 7.559, 17.126], [6.139, 9.494, 23.09], [10.107, 2.279, 18.714], [5.987, 2.022, 16.496], [1.712, 2.459, 20.953], [7.687, 0.803, 20.495], [10.206, 9.347, 19.36], [9.815, 5.322, 17.031], [8.819, 0.356, 18.642], [10.087, 8.725, 17.349], [2.258, 5.993, 24.566], [0.888, 2.493, 23.085], [9.951, 9.493, 24.617], [5.024, 0.744, 22.799], [3.811, 0.884, 19.067], [4.961, 2.409, 18.155], [8.783, 9.58, 20.795], [10.273, 7.743, 22.802], [5.078, 9.657, 19.222], [5.025, 7.742, 22.804], [6.881, 6.086, 16.822], [10.274, 4.244, 22.801], [7.352, 0.661, 17.068], [2.258, 2.493, 24.558], [9.238, 7.446, 19.604], [8.805, 4.241, 24.194], [6.142, 2.493, 23.095], [7.328, 4.1, 20.449], [9.951, 5.992, 24.617], [7.52, 7.81, 20.515], [3.518, 3.038, 16.306], [5.024, 4.242, 22.803], [2.3, 0.74, 22.603], [6.332, 0.976, 18.941], [0.89, 5.994, 23.091], [2.258, 9.496, 24.564], [3.552, 4.24, 24.191], [7.509, 2.495, 24.573], [7.552, 4.238, 22.61], [0.961, 2.878, 14.462], [2.229, 4.388, 20.391], [10.455, 5.978, 18.952], [7.552, 0.748, 22.61], [1.004, 6.054, 20.925], [7.551, 7.742, 22.609], [4.699, 9.492, 24.614], [3.552, 0.741, 24.189], [1.604, 5.29, 15.783], [6.139, 5.991, 23.093], [0.838, 0.648, 19.041], [3.553, 7.741, 24.192], [7.509, 9.496, 24.564], [6.277, 9.591, 20.916], [2.302, 4.244, 22.605], [3.568, 9.339, 20.679], [8.804, 7.742, 24.193], [9.953, 2.491, 24.614], [10.273, 0.742, 22.799], [6.295, 2.459, 21.02], [1.833, 6.588, 11.968], [4.7, 2.49, 24.617], [6.368, 3.859, 18.571], [0.53, 0.499, 15.638], [2.313, 0.603, 20.456], [7.509, 5.994, 24.566], [1.068, 9.493, 20.977], [6.683, 5.958, 20.982], [2.302, 7.742, 22.608], [0.889, 9.493, 23.089], [8.805, 0.742, 24.194], [10.322, 5.284, 13.892], [8.822, 2.497, 20.352], [0.992, 2.796, 17.085], [10.31, 4.256, 15.311], [8.366, 10.193, 15.623], [10.006, 7.893, 14.556], [1.355, 6.82, 14.186], [4.448, 3.634, 14.294], [7.875, 4.598, 17.237], [3.903, 8.105, 18.5], [1.962, 5.634, 18.509], [1.855, 1.774, 15.701], [3.893, 9.869, 13.45], [2.842, 4.743, 17.145], [1.203, 7.849, 19.089], [6.375, 7.908, 18.954], [10.035, 9.329, 15.644], [5.98, 9.635, 17.269], [2.594, 7.671, 20.376], [3.478, 3.687, 18.853], [8.575, 2.573, 17.476], [4.469, 8.356, 15.529], [4.259, 5.755, 16.704], [3.529, 6.12, 20.603], [0.401, 4.014, 19.457], [8.413, 4.039, 15.44]]}, "structure_after_r2SCAN": {"cell_angstrom": [10.5, 10.5, 30.0], "elements": "Si O O O O O O O O O Si O Si O O Si Si Si O O O O Si O O O O O Si O O Si O O O Si Si O O O O O O O O Si O Si O O Si Si Si O Si Si Si Si O O Si O O Si O O O Si O O Si O O O Hf Hf Hf O O Hf Hf O O O O Hf O O O Hf O O Hf O O O Hf O O Hf Hf Hf O Hf O O O O Hf O Hf O O O Hf Hf O O O O Hf O Hf O Hf O O O O Hf O O O O O O O Hf O O O O Hf Hf O O O Nb O O Lu Lu Nb O O Nb O Nb O O Nb O Nb O O O O O O O", "tags": "10111111100010110000100100100100111111000100100010111111100011001100011121121111111122221112121212122121122122222111212221212212122211211121122211111111111111111111111111", "positions_angstrom": [[6.884, 4.364, 11.785], [1.604, 3.578, 8.792], [8.862, 1.593, 9.923], [0.723, 2.377, 10.854], [7.668, 5.734, 12.182], [8.119, 9.615, 9.887], [7.132, 0.598, 11.783], [6.161, 4.606, 10.303], [5.567, 9.288, 10.646], [5.848, 6.997, 9.155], [1.526, 3.075, 7.259], [8.261, 9.441, 5.528], [8.359, 1.643, 11.485], [1.726, 1.472, 7.194], [9.928, 7.166, 11.894], [0.56, 6.554, 10.9], [8.939, 3.014, 6.174], [4.393, 4.19, 7.201], [9.164, 0.213, 7.651], [5.529, 4.785, 6.143], [3.837, 0.671, 10.914], [5.599, 0.946, 6.357], [9.341, 0.075, 6.034], [2.831, 0.464, 15.563], [7.541, 5.536, 7.713], [2.897, 3.779, 6.596], [3.766, 2.004, 13.268], [0.413, 10.182, 5.772], [8.28, 0.438, 8.972], [1.433, 8.925, 14.682], [4.138, 5.215, 8.434], [7.196, 8.347, 6.16], [0.273, 5.041, 10.45], [7.564, 8.369, 12.044], [0.624, 10.206, 10.39], [0.545, 0.916, 11.488], [1.455, 9.07, 9.573], [5.871, 4.002, 12.92], [1.435, 9.415, 8.012], [3.192, 10.084, 6.124], [8.231, 4.339, 5.471], [9.626, 0.986, 12.285], [5.116, 2.912, 7.897], [6.744, 0.899, 8.687], [8.365, 6.827, 9.928], [7.1, 5.345, 6.153], [7.702, 2.66, 7.198], [7.386, 6.855, 8.656], [2.977, 8.91, 10.092], [7.171, 6.848, 5.473], [1.289, 3.762, 10.336], [5.057, 5.682, 9.73], [3.33, 0.699, 12.486], [8.002, 3.171, 11.74], [4.254, 9.903, 9.96], [8.324, 7.032, 11.549], [7.061, 9.604, 11.13], [1.708, 10.411, 6.755], [7.702, 8.119, 7.69], [9.097, 1.572, 5.383], [3.119, 5.434, 12.018], [3.375, 5.161, 13.551], [4.488, 10.1, 8.353], [6.295, 1.896, 7.495], [0.809, 7.588, 9.708], [1.693, 0.645, 12.555], [5.653, 8.899, 6.178], [4.717, 10.113, 6.744], [10.487, 3.394, 6.685], [2.603, 4.137, 11.184], [2.974, 9.52, 14.78], [4.191, 6.136, 11.018], [4.348, 6.199, 24.391], [8.172, 5.204, 18.864], [4.978, 7.694, 16.944], [5.786, 9.702, 22.864], [9.754, 2.491, 18.536], [5.668, 2.304, 16.205], [1.333, 2.655, 20.735], [7.303, 0.996, 20.26], [9.826, 9.533, 19.163], [9.454, 5.46, 16.825], [8.419, 0.519, 18.42], [9.626, 8.796, 17.168], [1.906, 6.201, 24.34], [0.536, 2.701, 22.859], [9.598, 9.701, 24.391], [4.672, 0.952, 22.573], [3.415, 1.077, 18.811], [4.58, 2.616, 17.948], [8.423, 9.792, 20.597], [9.92, 7.951, 22.576], [4.697, 9.857, 18.991], [4.673, 7.95, 22.578], [6.517, 6.223, 16.574], [9.922, 4.452, 22.575], [7.004, 0.841, 16.835], [1.906, 2.701, 24.332], [8.88, 7.626, 19.459], [8.452, 4.449, 23.968], [5.789, 2.701, 22.869], [6.953, 4.301, 20.224], [9.598, 6.2, 24.391], [7.146, 8.012, 20.296], [3.169, 3.118, 16.239], [4.672, 4.45, 22.577], [1.947, 0.948, 22.377], [5.947, 1.173, 18.684], [0.537, 6.202, 22.865], [1.906, 9.704, 24.338], [3.2, 4.448, 23.965], [7.157, 2.704, 24.347], [7.2, 4.446, 22.384], [0.598, 2.822, 14.36], [1.859, 4.586, 20.186], [10.083, 6.174, 18.75], [7.199, 0.956, 22.384], [0.652, 6.272, 20.699], [7.199, 7.95, 22.383], [4.347, 9.7, 24.388], [3.2, 0.949, 23.962], [1.261, 5.474, 15.571], [5.786, 6.2, 22.867], [0.444, 0.851, 18.865], [3.201, 7.949, 23.966], [7.156, 9.704, 24.338], [5.904, 9.804, 20.676], [1.95, 4.452, 22.378], [3.215, 9.567, 20.451], [8.451, 7.95, 23.967], [9.6, 2.699, 24.388], [9.92, 0.95, 22.573], [5.91, 2.659, 20.783], [1.818, 6.533, 11.98], [4.347, 2.698, 24.391], [6.017, 4.045, 18.343], [0.212, 0.612, 16.014], [1.947, 0.801, 20.237], [7.157, 6.202, 24.34], [0.722, 9.68, 20.748], [6.311, 6.166, 20.751], [1.949, 7.95, 22.382], [0.537, 9.701, 22.863], [8.452, 0.95, 23.967], [10.04, 5.224, 13.705], [8.428, 2.695, 20.126], [0.637, 3.126, 16.944], [9.979, 4.297, 15.191], [8.095, 10.44, 15.41], [9.546, 7.962, 14.482], [0.834, 6.959, 13.986], [4.588, 3.471, 14.363], [7.524, 4.758, 17.028], [3.548, 8.259, 18.34], [1.586, 5.79, 18.303], [1.486, 1.872, 15.675], [3.68, 9.837, 13.319], [2.458, 4.889, 16.945], [0.838, 8.05, 18.85], [6.042, 8.141, 18.7], [9.698, 9.457, 15.505], [5.606, 9.831, 16.985], [2.247, 7.868, 20.122], [3.138, 3.868, 18.71], [8.233, 2.747, 17.279], [3.9, 8.385, 15.448], [3.929, 5.875, 16.69], [3.169, 6.32, 20.387], [0.0, 4.227, 19.306], [8.084, 4.156, 15.23]]}, "run_times": ["melt and quench of 2 cells with the learned potential PET-MAD, 64 runs (170 atoms): 2,197 to 5,024 s each on 4 vCPUs (AMD EPYC, Intel Xeon).", "r²SCAN relaxation, 128 runs (170 atoms): 110 to 1,292 s each on 16 vCPUs (AMD EPYC, Intel Xeon).", "HSE06 single point, 4 runs (170 atoms): 473 to 808 s each on 16 vCPUs (AMD EPYC, Intel Xeon)."]}